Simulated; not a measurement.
{"formula": "PdPt9Al2", "space_group": "P4/mmm", "property": "orbital make-up of the electronic states", "method": {"name": "r²SCAN, with Löwdin's projections of the states", "program": "our DFT code", "known_error": "In our tests on 61 crystals, our DFT code and VASP agreed within 0.05 eV on a centre and 1 point on a share nine times in ten, but another choice of orbitals often changes a share by 10 to 60% of itself, and typically moves a centre by 0.1 eV, or by 0.3 for an early metal's d and 0.7 for a metal's p."}, "notes": ["Our DFT code projects the states on free atoms' orbitals, made orthogonal by Löwdin's method, and our own script averages over energy, so counts and shares are approximate.", "A shell's centre is the mean energy of the middle 80% of its filled states, over all its element's atoms, and its marks are the means around their 10% and 90% points. Its count includes its share of the bonds, so a formally empty shell has one too.", "Energies are from the Fermi level, and states are counted down to −12 eV, or −17 for Al 3p. A shell may have gaps between its marks, so its centre is a mean and needn't be a level. Weight in a distant band can pull a mark far out, and the centre too.", "Densities of states are of both spins, and are converged to about 5%, except beside narrow peaks and in dips. Those at the Fermi level are averaged over about 0.1 eV, so beside a steep edge they take in its tail.", "The rest of the states lies in shells that aren't named, such as most elements' outer s, or in no orbital, as between the atoms. Most metals' empty p shells aren't projected on, so their neighbours' counts and shares take in part of that weight.", "These states are calculated without spin–orbit coupling, which would split Pt 5d."], "structure": {"cell": {"a": 3.912, "c": 11.666}, "sites": [["Pd", "1a", 0, 0, 0], ["Pt", "1c", 0.5, 0.5, 0], ["Pt", "2e", 0, 0.5, 0.5], ["Pt", "2h", 0.5, 0.5, 0.3363], ["Pt", "4i", 0, 0.5, 0.1724], ["Al", "2g", 0, 0, 0.331]], "relaxed_in": "r²SCAN", "starting_structure": "a calculated one from the Alexandria database"}, "values": {"filled_shells": {"Pd 4d": {"electrons_per_atom": 9.2, "centre_eV": -2.78, "lower_mark_eV": -5.4, "upper_mark_eV": -0.6}, "Pt 5d": {"electrons_per_atom": 9.0, "centre_eV": -3.57, "lower_mark_eV": -6.2, "upper_mark_eV": -1.0}, "Al 3p": {"electrons_per_atom": 2.1, "centre_eV": -5.15, "lower_mark_eV": -8.1, "upper_mark_eV": -1.7}}, "states_at_the_fermi_level_per_eV_per_atom": 0.85, "mean_states_per_eV_per_atom_in_ranges_from_the_fermi_level": {"−1.5 to 0 eV": 0.95, "−0.3 to 0 eV": 0.88, "0 to 0.3 eV": 0.8, "0 to 1.5 eV": 0.38}, "shares_at_the_fermi_level_percent": {"Pt 5d": 82, "Pd 4d": 7, "Al 3p": 2, "the rest": 9}, "states_at_the_fermi_level_per_eV_per_atom_of_its_element": {"Pd 4d": 0.75, "Pt 5d": 0.93, "Al 3p": 0.11}}, "ground_state": {"method": "r²SCAN", "program": "our DFT code", "energy_above_hull_meV_per_atom": 15, "magnetic_order": "none"}, "notes_on_the_results": {"notes": ["Within 1.5 eV of the Fermi level the density of states, per eV and atom and averaged over about 0.1 eV, is highest (1.23) at the lower end of that range. Within 1.5 eV of the Fermi level it is lowest (0.15) at +1.30 eV."]}, "run_times": {"this_property": ["Our DFT code, r²SCAN single point with density of states (12 atoms, 243 k-points, 1,734-point k-mesh for the density of states): 23 s on 16 vCPUs (AMD EPYC)."]}}